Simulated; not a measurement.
{"formula": "Zr9VO20", "space_group": "P1", "property": "relaxed structure and formation energy", "method": {"name": "r²SCAN+U (U = 1 eV on V)", "program": "dft", "known_error": "On oxides and halides with a U in our tests, it missed measured formation enthalpies by 0.03 eV per atom and volumes by 1% on average. Its competing phases and elements may have used any of our builds. Put on one zero, their energies agreed within 0.13 meV per atom in nine of ten, but about one magnetic run in fifty ended in another state."}, "notes": ["DFT took every step of the relaxation. No distortion of lower symmetry was looked for, except any that an order of spins or orbitals brings, so the crystal may be unstable against one.", "The hull is built from a list of measured and predicted phases of these elements, in the same method. Most of those were relaxed by a learned potential and then loosely by DFT, which in a few left the potential's cell as it was.", "The energies of the metals with a U, and of O₂, F₂ and Cl₂, each have a shift that is fitted to measured formation enthalpies.", "A label such as Zr1 counts that element's sites, in the structure's order.", "The formation energy is relative to ω-Zr (not its usual form), V's fitted energy and O₂'s fitted energy.", "In our tests on six oxides and oxyhalides of Ti or V with one d electron, the gap in r²SCAN with a U was 0.1 to 0.7 eV too narrow in three, but about 0.8 too wide in the three whose measured gaps are only 0.1 to 0.2 eV.", "r²SCAN+U can choose the wrong magnetic order, or give one to a crystal that really has none.", "A U can give moments to a compound with one d electron that really has none, as it does the metal SrVO₃, and VO₂, whose ions really pair."], "caution": "Some of these results are doubtful; see the notes after them.", "structure": {"cell": {"a": 6.427, "b": 6.939, "c": 8.3, "alpha": 80.92, "beta": 84.92, "gamma": 72.43}, "sites": [["Zr", "1a", 0, 0, 0], ["Zr", "1a", 0.0318, 0.4813, 0.9491], ["Zr", "1a", 0.2327, 0.2732, 0.5598], ["Zr", "1a", 0.3909, 0.594, 0.2152], ["Zr", "1a", 0.4432, 0.0791, 0.1481], ["Zr", "1a", 0.5786, 0.4105, 0.8057], ["Zr", "1a", 0.616, 0.8955, 0.7501], ["Zr", "1a", 0.7966, 0.1853, 0.4125], ["Zr", "1a", 0.8362, 0.6796, 0.3468], ["V", "1a", 0.1647, 0.7742, 0.6116], ["O", "1a", 0.0112, 0.8168, 0.8068], ["O", "1a", 0.0296, 0.6595, 0.1347], ["O", "1a", 0.1173, 0.0344, 0.4837], ["O", "1a", 0.1146, 0.2124, 0.1082], ["O", "1a", 0.1905, 0.6266, 0.431], ["O", "1a", 0.2198, 0.4663, 0.7364], ["O", "1a", 0.3006, 0.051, 0.7471], ["O", "1a", 0.3212, 0.8562, 0.054], ["O", "1a", 0.4003, 0.4161, 0.0213], ["O", "1a", 0.42, 0.2582, 0.34], ["O", "1a", 0.4631, 0.692, 0.6561], ["O", "1a", 0.5148, 0.8125, 0.3076], ["O", "1a", 0.596, 0.2236, 0.6202], ["O", "1a", 0.6412, 0.0562, 0.9395], ["O", "1a", 0.7165, 0.4556, 0.2483], ["O", "1a", 0.7084, 0.6231, 0.8981], ["O", "1a", 0.8078, 0.0145, 0.2203], ["O", "1a", 0.8095, 0.8597, 0.5361], ["O", "1a", 0.9042, 0.2719, 0.8514], ["O", "1a", 0.9103, 0.41, 0.5064]], "relaxed_in": "r²SCAN+U (U = 1 eV on V)", "before_relaxation": {"source": "a calculated one from the Alexandria database", "space_group": "P1", "cell": {"a": 6.535, "b": 6.966, "c": 8.451, "alpha": 81.8, "beta": 86.49, "gamma": 72.64}, "sites": [["Zr", "1a", 0, 0, 0], ["Zr", "1a", 0.0431, 0.4805, 0.9371], ["Zr", "1a", 0.2455, 0.2713, 0.5475], ["Zr", "1a", 0.3943, 0.5949, 0.2117], ["Zr", "1a", 0.4507, 0.0781, 0.1379], ["Zr", "1a", 0.584, 0.4103, 0.803], ["Zr", "1a", 0.6282, 0.8941, 0.7389], ["Zr", "1a", 0.8012, 0.1861, 0.4094], ["Zr", "1a", 0.8461, 0.6772, 0.3367], ["V", "1a", 0.1708, 0.7751, 0.6074], ["O", "1a", 0.0195, 0.8182, 0.8025], ["O", "1a", 0.0348, 0.6577, 0.1274], ["O", "1a", 0.1227, 0.0337, 0.4753], ["O", "1a", 0.1228, 0.2145, 0.0994], ["O", "1a", 0.1987, 0.6263, 0.4231], ["O", "1a", 0.2262, 0.4673, 0.7267], ["O", "1a", 0.3158, 0.049, 0.7319], ["O", "1a", 0.3231, 0.856, 0.0486], ["O", "1a", 0.4062, 0.4171, 0.0145], ["O", "1a", 0.4283, 0.2564, 0.3317], ["O", "1a", 0.4725, 0.6879, 0.6502], ["O", "1a", 0.5235, 0.8138, 0.2998], ["O", "1a", 0.6059, 0.2246, 0.6139], ["O", "1a", 0.6469, 0.0552, 0.9331], ["O", "1a", 0.7189, 0.4547, 0.2448], ["O", "1a", 0.7187, 0.6235, 0.8905], ["O", "1a", 0.8143, 0.0142, 0.2153], ["O", "1a", 0.8213, 0.8563, 0.5295], ["O", "1a", 0.9104, 0.2689, 0.8457], ["O", "1a", 0.9232, 0.409, 0.4967]]}}, "values": {"formation_energy_eV_per_atom": -3.654, "energy_above_hull_meV_per_atom": 49, "band_gap_eV": 1.51, "density_g_per_cm3": 5.69, "volume_Å3_per_atom": 11.6, "magnetic_order": "ferromagnetic", "kind_of_order_is_decided_in_this_method": false, "net_moment_μB_per_formula_unit": 1.0, "dimensions_of_bonding": 3, "is_polar": true, "nearest_neighbours_Å": {"V–O": 1.84, "Zr–O": 1.98}, "neighbours": {"Zr1": "8 O (7 at 2.04 to 2.41 and 1 at 2.78 Å)", "Zr2, Zr3, Zr4, Zr5, Zr6, Zr7, Zr8 and Zr9": "7 O at 1.98 to 2.50 Å [more O from 3.05 Å]", "V": "6 O (4 at 1.84 to 1.91 and 2 at 2.16 to 2.30 Å) [1 more O at 2.75 Å]", "O1 and O5": "1 V at 1.84 to 1.91 Å and 3 Zr at 2.11 to 2.50 Å", "O2, O9, O10, O14 and O17": "4 Zr at 2.04 to 2.46 Å", "O3 and O11": "1 V at 1.88 to 1.90 Å and 2 Zr at 2.10 to 2.21 Å", "O4, O8, O12, O16, O19 and O20": "3 Zr at 2.02 to 2.20 Å", "O6 and O18": "3 Zr at 2.05 to 2.33 Å and 1 V at 2.16 to 2.30 Å", "O7": "3 Zr (1 at 1.98, 1 at 1.99 and 1 at 2.78 Å, the nearest two 113° apart)", "O13": "4 Zr at 2.06 to 2.34 Å", "O15": "3 Zr (1 at 2.04, 1 at 2.09 and 1 at 2.22 Å)"}, "shortest_distances_of_other_pairs_Å": {"Zr–Zr": 3.3, "Zr–V": 3.39}, "lowest_mixture_of_other_formulas": [{"formula": "ZrO2", "space_group": "P2_1/c", "share_of_atoms": 0.9, "formation_energy_eV_per_atom": -3.841, "structure_is_from": "the Materials Project"}, {"formula": "VO2", "space_group": "P2_1/c", "share_of_atoms": 0.1, "formation_energy_eV_per_atom": -2.465, "structure_is_from": "our own calculations"}], "energy_above_that_mixture_meV_per_atom": 49}, "notes_on_the_results": {"notes": ["The lowest orders that were compared lie within 1 meV per magnetic atom of each other, so in this method the crystal would order only below about 10 K, if at all, unless other pairs of spins couple more strongly.", "Through its 7 to 8 O, each Zr shares edges with 6 to 8 Zr and 0 to 1 V, and corners with 1 to 3 Zr and 0 to 1 V. Through its 6 O, V shares edges with 6 Zr, and corners with 4 Zr.", "Started from a learned potential's guess instead, DFT ends with 5 of the 30 atoms over 0.15 Å from the places that are given, by up to 0.42 Å for O, in a cell that is strained by up to 2%. That is 68 meV lower for all 30 atoms together.", "No other structure of this formula was found to lie lower.", "The magnetic order is undecided, since the lowest states are too close to rank with confidence.", "Occupations of the d shells' natural orbitals, out of 1 for each spin, with U = 1 eV on V: V, majority 0.99, 0.35, 0.29, 0.23, 0.22 and minority 0.30, 0.27, 0.19, 0.17, 0.10.", "The electrons with a U may settle in several states, and this is the lowest that a search found in this cell.", "Whether the band gap is direct is left open, since the calculated cell is nearly 5 copies of a smaller one, whose bands it folds together."]}, "run_times": {"relaxation_and_ground_state": ["The learned potential PET-OMat, first guess at the structure, which DFT may not use (30 atoms): 14 s on 4 vCPUs (AMD EPYC).", "r²SCAN+U single point, 40 runs: from 8 s (30 atoms, 32 k-points, light settings) to 3.2 min (60 atoms, 60 k-points, spin-polarised) on 16 vCPUs (AMD EPYC), summing to 24 min.", "r²SCAN+U search for the lowest filling of the orbitals, 4 runs (30 atoms, 8 k-points, spin-polarised, light settings): 30 to 65 s each on 4 vCPUs (AMD EPYC), summing to 3.2 min.", "r²SCAN+U relaxation, 3 runs (30 atoms, spin-polarised): from 30 s (18 k-points, 6 steps) to 50 s (32 k-points, 7 steps) on 16 vCPUs (AMD EPYC), summing to 1.9 min.", "r²SCAN+U single point with band energies, 2 runs (30 atoms, 120 k-points, spin-polarised): 85 s (bands at 45 k-points) and 2.2 min (bands at 131 k-points) on 16 vCPUs (AMD EPYC).", "Together these used 8.2 vCPU-hours."]}}